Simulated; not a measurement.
{"material": "amorphous SiO₂/largely crystalline HfO₂ with an oxide layer of 75% Be and 25% Ga", "family": "dipole layers between amorphous silica and largely crystalline hafnia", "design": {"dopant": "Ga", "codopant": "Be", "share": 75}, "added_cations_1e14_per_cm2": {"Be": 5.44, "Ga": 1.81}, "method": "Learned potentials made this structure. NEP89 quenched the two films, and PET-MAD relaxed them, and then, with every mass set to 25 u, melted the middle of the stack at 5000 K, held it at 3200 K for 4.5 ps, cooled it to 1400 K in 9 ps and then to 100 K, and relaxed it. r²SCAN at 500 eV (PAW, Γ point, dipole correction) then relaxed it for up to 12 steps, towards 0.12 eV/Å. Atoms tagged 0 stayed where the potentials put them, and those tagged 2 moved as one body. The undoped stacks' and crystalline oxides' values were calculated beforehand in the DFT code, with the same PAW files. A threshold shift is the vacuum step of a blank, which is the same stack with a layer of HfO₂, less this stack's.", "check_against_measurements": "This method missed its check: for six elements, differences between mean shifts were 0.32 V off, where 0.25 was allowed and predicting no change gives 0.44. That supports a large change's direction, and not its size. The other quantities are unchecked. No measured shift was compared for Be. No measured shift was compared for Ga.", "limits": "There is no silicon channel, gate metal or fixed charge, and the layer was put at the interface by hand. The potentials have no explicit long-range electrostatics. PET-MAD's energies favour large dipoles more than r²SCAN's do, so it probably exaggerates differences between layers. The slab's free faces can set its gap. The melt's height is fixed by an assumed volume for each oxide, which the added thickness mostly repeats.", "note": "This is one small glass. Its step scatters from glass to glass by 0.6 to 1.2 V, depending on the layer, so only the mean of many is a prediction. A state's shares are as the DFT code divides it among the atoms, and another division would give other shares.", "zero_of_the_shifts": "The blank only adds HfO₂ to HfO₂, which should shift nothing, yet its vacuum step lies 0.26 ± 0.05 V from that of the stack with no layer, for an unknown cause. So the zero of these shifts is unsure by about that much, and those from the blank were mostly more negative than the measured ones.", "threshold_shift_of_all_cells_V": {"mean": 0.144, "standard_error": 0.078, "cells": 127, "mean_from_the_stack_with_no_layer": 0.412}, "r2SCAN": {"vacuum_step_hafnia_less_silica_eV": -2.801, "slab_gap_eV": 2.794, "highest_filled_state_shares": {"Si": 0.03, "O": 0.95, "Hf": 0.0, "Ga": 0.0, "Be": 0.02}, "lowest_empty_state_shares": {"Si": 0.0, "O": 0.42, "Hf": 0.57, "Ga": 0.0, "Be": 0.0}, "threshold_shift_V": 1.175, "largest_force_left_eV_per_angstrom": 0.098, "dopants": {"Be": {"effective_coordination_number": 2.94, "oxygen_bond_angstrom": 1.569, "share_of_its_oxygens_on_Si": 0.38, "share_of_its_oxygens_on_Hf": 0.69}, "Ga": {"effective_coordination_number": 3.44, "oxygen_bond_angstrom": 1.803, "share_of_its_oxygens_on_Si": 0.43, "share_of_its_oxygens_on_Hf": 0.71}}, "Si_O_Si_bridges": 39, "oxygens_on_one_Si": 18, "O_O_bonds": 0}, "structure_from_the_learned_potentials": {"cell_angstrom": [10.5, 10.5, 28.0], "elements": "Si Si O O Si O O Si O Si Si Si O O O O Si Si O O O O Si O O O O O Si O Si O O O O O Si O Si O Si O O O O O O O O O Si O Si Si Si Si O Si O O O O O Si Si O O O O O O Si O O O O O O Hf O O O O O Hf O O Hf O Hf O O Hf O O O Hf Hf O Hf Hf O O Hf O O O O Hf Hf O Hf Hf Hf O O O O Hf O O O O O O O Hf O Hf Hf O O Hf O O O O Hf Hf Hf O Hf O O Ga O Be Be O Ga Be Be O O Be O Be O O O O", "tags": "10011110111001011101001010100101101010011100011111101000111000010011101011221221211222222111112112122221121222212121111222111111212221212121112211111111111111111", "positions_angstrom": [[9.442, 6.532, 16.25], [10.06, 7.42, 6.327], [2.42, 7.739, 7.466], [3.421, 8.005, 9.781], [6.502, 3.966, 12.171], [0.767, 3.196, 9.586], [6.996, 3.925, 10.622], [6.4, 3.985, 6.874], [5.848, 0.271, 10.75], [3.008, 0.067, 12.133], [6.592, 10.023, 15.736], [7.18, 6.887, 6.021], [9.618, 8.591, 7.379], [4.415, 0.72, 12.87], [2.889, 2.609, 8.39], [0.545, 9.547, 9.664], [0.102, 4.24, 10.559], [7.78, 4.853, 9.569], [6.654, 5.325, 5.931], [9.39, 4.814, 9.697], [2.307, 5.9, 5.67], [6.117, 7.909, 5.29], [2.865, 4.929, 11.298], [0.992, 3.598, 6.864], [3.876, 4.402, 10.096], [8.722, 7.001, 5.461], [9.489, 7.804, 10.723], [6.251, 1.048, 8.438], [8.091, 9.01, 7.744], [5.434, 7.587, 14.067], [3.432, 8.661, 8.316], [2.408, 0.584, 10.703], [1.943, 0.347, 13.287], [0.709, 1.144, 8.311], [7.4, 7.89, 12.293], [4.889, 4.062, 7.443], [8.307, 6.947, 11.418], [2.571, 5.163, 8.144], [4.986, 8.916, 5.916], [1.361, 8.176, 11.665], [1.614, 0.169, 9.278], [8.236, 1.359, 10.368], [0.806, 8.001, 5.423], [0.138, 6.085, 7.088], [6.625, 2.439, 6.293], [5.596, 8.972, 16.528], [7.758, 3.541, 13.114], [5.763, 5.232, 12.736], [9.071, 5.815, 12.37], [7.46, 6.344, 10.131], [2.915, 7.865, 11.315], [2.778, 10.134, 8.309], [0.041, 8.936, 11.069], [1.266, 2.675, 8.199], [3.678, 4.028, 8.51], [6.469, 0.862, 6.813], [5.53, 2.667, 12.176], [5.885, 1.105, 12.12], [8.552, 6.298, 17.665], [7.447, 4.266, 8.073], [7.717, 10.283, 6.757], [4.834, 8.659, 7.522], [3.55, 8.438, 5.229], [7.091, 0.45, 9.693], [1.484, 5.181, 6.918], [7.299, 7.582, 7.507], [1.301, 5.286, 10.879], [7.757, 9.538, 9.23], [7.937, 10.155, 16.688], [5.354, 0.035, 5.888], [3.651, 9.082, 12.078], [2.321, 7.546, 5.851], [10.149, 3.298, 11.815], [3.915, 7.594, 17.757], [3.593, 4.299, 22.72], [6.038, 7.793, 22.768], [0.401, 6.246, 16.986], [6.358, 6.041, 20.956], [7.475, 0.793, 21.236], [4.849, 0.179, 18.42], [3.637, 6.038, 20.759], [10.079, 0.506, 18.583], [9.906, 8.304, 18.678], [8.892, 9.541, 20.759], [7.475, 4.292, 21.242], [8.846, 7.794, 22.716], [3.592, 0.794, 22.711], [2.226, 7.79, 21.237], [6.033, 0.789, 22.76], [0.744, 4.105, 16.643], [1.937, 9.784, 17.072], [3.242, 0.638, 15.626], [8.426, 9.708, 18.56], [7.265, 0.793, 12.86], [8.839, 0.795, 22.712], [5.95, 0.917, 15.329], [1.617, 9.998, 15.058], [10.14, 6.041, 22.345], [9.221, 5.175, 15.414], [2.226, 4.292, 21.242], [4.891, 9.539, 22.339], [6.357, 2.543, 20.953], [1.112, 9.542, 20.958], [9.539, 4.283, 13.563], [2.525, 8.292, 14.859], [6.037, 4.288, 22.771], [7.416, 9.255, 14.565], [8.885, 2.546, 20.759], [4.889, 6.04, 22.347], [2.223, 0.793, 21.24], [3.636, 2.549, 20.761], [10.379, 6.301, 18.972], [7.478, 7.791, 21.241], [4.168, 7.613, 15.614], [1.107, 6.041, 20.95], [10.413, 4.247, 18.713], [5.662, 5.434, 16.964], [10.129, 10.478, 15.317], [9.149, 2.447, 18.661], [8.844, 4.299, 22.717], [3.639, 9.539, 20.755], [1.106, 2.542, 20.95], [2.2, 0.726, 19.201], [1.122, 4.18, 14.654], [2.141, 2.839, 17.023], [7.677, 3.935, 18.989], [9.055, 1.38, 12.225], [9.662, 2.196, 14.058], [10.138, 9.54, 22.346], [4.02, 4.283, 16.53], [0.788, 7.789, 22.767], [0.782, 0.793, 22.769], [4.888, 2.542, 22.346], [7.684, 0.982, 19.14], [0.786, 4.289, 22.767], [4.717, 2.699, 17.413], [3.595, 7.792, 22.71], [3.366, 1.27, 17.586], [10.137, 2.542, 22.344], [1.04, 9.624, 18.713], [3.752, 3.231, 14.769], [5.155, 8.87, 18.669], [6.362, 9.54, 20.948], [8.885, 6.043, 20.759], [4.422, 1.572, 14.591], [1.744, 7.524, 19.117], [4.983, 6.102, 13.647], [2.505, 3.81, 13.93], [3.383, 6.411, 11.847], [7.12, 5.169, 17.836], [8.911, 9.386, 15.353], [2.774, 6.689, 18.213], [7.05, 8.228, 19.022], [9.993, 10.147, 12.013], [9.785, 1.535, 15.402], [9.403, 7.95, 15.61], [6.766, 8.223, 13.565], [2.616, 5.284, 17.619], [2.784, 3.885, 12.475], [9.777, 2.542, 16.704], [4.003, 5.764, 14.941]]}, "structure_after_r2SCAN": {"cell_angstrom": [10.5, 10.5, 28.0], "elements": "Si Si O O Si O O Si O Si Si Si O O O O Si Si O O O O Si O O O O O Si O Si O O O O O Si O Si O Si O O O O O O O O O Si O Si Si Si Si O Si O O O O O Si Si O O O O O O Si O O O O O O Hf O O O O O Hf O O Hf O Hf O O Hf O O O Hf Hf O Hf Hf O O Hf O O O O Hf Hf O Hf Hf Hf O O O O Hf O O O O O O O Hf O Hf Hf O O Hf O O O O Hf Hf Hf O Hf O O Ga O Be Be O Ga Be Be O O Be O Be O O O O", "tags": "10011110111001011101001010100101101010011100011111101000111000010011101011221221211222222111112112122221121222212121111222111111212221212121112211111111111111111", "positions_angstrom": [[8.965, 6.324, 16.262], [10.06, 7.42, 6.327], [2.42, 7.739, 7.466], [3.399, 7.992, 9.785], [6.365, 3.856, 12.1], [0.747, 3.185, 9.585], [6.782, 3.974, 10.544], [6.4, 3.985, 6.874], [5.785, 0.153, 10.768], [2.902, 0.001, 12.149], [6.19, 9.816, 15.775], [7.18, 6.887, 6.021], [9.618, 8.591, 7.379], [4.292, 0.654, 12.898], [2.889, 2.609, 8.39], [0.481, 9.536, 9.666], [0.062, 4.181, 10.586], [7.711, 4.849, 9.575], [6.654, 5.325, 5.931], [9.3, 4.73, 9.796], [2.307, 5.9, 5.67], [6.117, 7.909, 5.29], [2.787, 4.892, 11.305], [0.992, 3.598, 6.864], [3.812, 4.381, 10.117], [8.722, 7.001, 5.461], [9.364, 7.836, 10.846], [6.251, 1.048, 8.438], [8.091, 9.01, 7.744], [5.091, 7.376, 14.054], [3.432, 8.661, 8.316], [2.344, 0.537, 10.717], [1.849, 0.272, 13.323], [0.709, 1.144, 8.311], [7.153, 7.774, 12.322], [4.889, 4.062, 7.443], [8.173, 6.937, 11.46], [2.571, 5.163, 8.144], [4.986, 8.916, 5.916], [1.298, 8.141, 11.63], [1.577, 0.136, 9.266], [8.105, 1.357, 10.452], [0.806, 8.001, 5.423], [0.138, 6.085, 7.088], [6.625, 2.439, 6.293], [5.174, 8.734, 16.528], [7.704, 3.381, 12.91], [5.627, 5.035, 12.837], [8.921, 5.799, 12.426], [7.427, 6.353, 10.111], [2.86, 7.826, 11.301], [2.778, 10.134, 8.309], [-0.026, 8.938, 11.08], [1.266, 2.675, 8.199], [3.678, 4.028, 8.51], [6.469, 0.862, 6.813], [5.425, 2.547, 12.039], [5.777, 1.0, 12.141], [8.027, 6.066, 17.642], [7.447, 4.266, 8.073], [7.717, 10.283, 6.757], [4.834, 8.659, 7.522], [3.55, 8.438, 5.229], [7.022, 0.412, 9.714], [1.484, 5.181, 6.918], [7.299, 7.582, 7.507], [1.232, 5.267, 10.885], [7.75, 9.538, 9.233], [7.526, 9.914, 16.73], [5.354, 0.035, 5.888], [3.57, 9.025, 12.113], [2.321, 7.546, 5.851], [10.157, 3.249, 11.869], [3.315, 7.416, 17.646], [2.992, 4.067, 22.758], [5.437, 7.561, 22.805], [-0.106, 6.082, 17.066], [5.757, 5.809, 20.993], [6.874, 0.561, 21.273], [4.307, -0.081, 18.456], [3.036, 5.806, 20.797], [9.536, 0.281, 18.682], [9.365, 8.075, 18.756], [8.291, 9.309, 20.796], [6.875, 4.06, 21.279], [8.245, 7.562, 22.754], [2.991, 0.562, 22.748], [1.626, 7.558, 21.275], [5.432, 0.557, 22.798], [0.269, 3.937, 16.646], [1.259, 9.585, 17.006], [2.845, 0.404, 15.745], [7.894, 9.472, 18.626], [7.13, 0.705, 12.943], [8.239, 0.563, 22.75], [5.545, 0.728, 15.457], [1.218, 9.85, 14.991], [9.539, 5.809, 22.382], [8.88, 4.94, 15.437], [1.626, 4.06, 21.279], [4.29, 9.307, 22.377], [5.756, 2.311, 20.991], [0.511, 9.31, 20.995], [9.405, 4.234, 13.535], [2.141, 8.153, 14.8], [5.436, 4.056, 22.809], [6.988, 9.096, 14.569], [8.284, 2.314, 20.797], [4.288, 5.808, 22.385], [1.622, 0.561, 21.278], [3.035, 2.317, 20.799], [9.817, 6.071, 19.02], [6.877, 7.559, 21.279], [3.753, 7.372, 15.529], [0.507, 5.809, 20.988], [9.898, 4.033, 18.76], [5.11, 5.304, 17.032], [9.679, 10.304, 15.217], [8.608, 2.21, 18.683], [8.243, 4.067, 22.755], [3.039, 9.307, 20.793], [0.505, 2.31, 20.988], [1.669, 0.482, 19.224], [0.892, 4.16, 14.716], [1.63, 2.614, 17.026], [7.128, 3.733, 19.026], [8.905, 1.345, 12.29], [9.509, 2.154, 14.137], [9.538, 9.309, 22.384], [3.528, 4.083, 16.559], [0.187, 7.557, 22.805], [0.182, 0.561, 22.806], [4.288, 2.31, 22.384], [7.119, 0.747, 19.182], [0.186, 4.057, 22.805], [4.202, 2.564, 17.562], [2.995, 7.56, 22.747], [2.872, 1.113, 17.665], [9.537, 2.31, 22.382], [0.516, 9.398, 18.704], [3.385, 2.99, 14.836], [4.63, 8.606, 18.561], [5.762, 9.308, 20.985], [8.285, 5.811, 20.796], [4.02, 1.319, 14.661], [1.218, 7.293, 19.138], [4.671, 5.899, 13.582], [2.304, 3.812, 13.964], [3.326, 6.371, 11.863], [6.576, 4.978, 17.886], [8.498, 9.196, 15.325], [2.174, 6.511, 18.123], [6.503, 7.981, 19.065], [9.945, 10.15, 12.037], [9.386, 1.373, 15.42], [8.92, 7.732, 15.6], [6.412, 8.047, 13.551], [2.067, 5.071, 17.584], [2.682, 3.892, 12.523], [9.283, 2.315, 16.763], [3.592, 5.528, 14.86]]}, "run_times": ["melt and quench of 2 cells with the learned potential PET-MAD, 64 runs (161 atoms): 1,880 to 5,848 s each on 4 vCPUs (AMD EPYC, Intel Xeon).", "r²SCAN relaxation, 127 runs (161 atoms): 128 to 845 s each on 16 vCPUs (AMD EPYC, Intel Xeon).", "HSE06 single point, 4 runs (161 atoms): 317 to 617 s each on 16 vCPUs (AMD EPYC)."]}